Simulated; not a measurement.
{"formula": "NaGaSbH", "space_group": "P3m1", "property": "band gap", "method": {"name": "HSE06, without phonons or spin–orbit coupling, but for the values that name the coupling", "program": "dft", "known_error": "In our tests on 150 semiconductors to which it gave 1 to 4 eV, HSE06 missed the measured gap by 0.3 eV on average, and was up to about 1 eV too narrow in ionic ones."}, "notes": ["HSE06's band edges were sought on its k-mesh, at points where the ground state's bands lie at or near their edges, and where its own levels pointed to a narrower gap. So a place that symmetry doesn't fix is usually taken from those bands, and is only rough.", "The change that spin–orbit coupling makes to the gap is from HSE06 made self-consistent with it.", "In our tests on 16 gaps under 4 eV, HSE06 with the coupling was 0.2 eV narrower than measured on average, and it can be 1 eV narrower in an ionic crystal.", "Coordinates of k are in the reciprocal axes of the conventional cell."], "structure": {"cell": {"a": 4.246, "c": 5.525}, "sites": [["Na", "1a", 0, 0, 0], ["Ga", "1b", "1/3", "2/3", 0.4029], ["Sb", "1c", "2/3", "1/3", 0.5816], ["H", "1b", "1/3", "2/3", 0.1083]], "relaxed_in": "r²SCAN", "starting_structure": "a calculated one, made by putting other elements into a structure from the Materials Project or the Crystallography Open Database and relaxing it with the learned potential PET-OMat"}, "values": {"band_gap_eV": 1.43, "gap_type": "indirect", "valence_top_at": "A", "conduction_bottom_at": "near k = (0.4, 0, 0.14)", "least_direct_gap_eV": 1.79, "least_direct_gap_at": "A", "band_gap_with_spin_orbit_eV": 1.2, "least_direct_gap_with_spin_orbit_eV": 1.57}, "ground_state": {"method": "r²SCAN", "program": "dft", "energy_above_hull_meV_per_atom": 15, "band_gap_eV": 1.22, "band_gap_with_spin_orbit_eV": 1.01, "magnetic_order": "none"}, "notes_on_the_results": {"notes": ["The remaining notes are on the crystal's structure and ground state.", "The crystal lies 15 meV per atom above another structure of this formula, one from Alexandria in space group R-3m."]}, "run_times": {"this_property": ["HSE06 single point with band energies, 2 runs (4 atoms): 6 s (48 k-points, bands at 3 k-points) and 11 s (240 k-points, bands at 2 k-points) on 16 vCPUs (AMD EPYC).", "HSE06+SOC single point with band energies (4 atoms, 48 k-points, bands at 3 k-points): 47 s on 16 vCPUs (Intel Xeon).", "Together these used 17 vCPU-minutes."]}}